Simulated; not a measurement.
{"formula": "Cs3PdF6", "space_group": "P4/mnc", "property": "orbital make-up of the electronic states", "method": {"name": "r²SCAN, with Löwdin's projections of the states", "program": "our DFT code", "known_error": "In our tests on 61 crystals, our DFT code and VASP agreed within 0.05 eV on a centre and 1 point on a share nine times in ten, but another choice of orbitals often changes a share by 10 to 60% of itself, and typically moves a centre by 0.1 eV, or by 0.3 for an early metal's d and 0.7 for a metal's p."}, "notes": ["Our DFT code projects the states on free atoms' orbitals, made orthogonal by Löwdin's method, and our own script averages over energy, so counts and shares are approximate.", "A shell's centre is the mean energy of the middle 80% of its filled states, over all its element's atoms, and its marks are the means around their 10% and 90% points. Its count includes its share of the bonds, so a formally empty shell has one too.", "What a shell has below the lowest energy that is counted, as in the 2s bands of N, O and F, is left out, so its count can be short.", "Energies are from the valence-band top, and states are counted down to −12 eV, or −17 for Cs 5p. A shell may have gaps between its marks, so its centre is a mean and needn't be a level. Weight in a distant band can pull a mark far out, and the centre too.", "The shares of the highest filled and the lowest empty state are means over any states that are degenerate with them. Those within 0.3 eV can differ, since a flatter band nearby can outweigh that state.", "The rest of the states lies in shells that aren't named, such as most elements' outer s, or in no orbital, as between the atoms. Most metals' empty p shells aren't projected on, so their neighbours' counts and shares take in part of that weight.", "The empty d shell of Cs isn't projected on, so the other atoms' shares take in part of that weight.", "These states are calculated without spin–orbit coupling, which would split Cs 5p.", "The remaining notes are on the crystal's structure and ground state.", "r²SCAN can choose the wrong magnetic order, or give one to a crystal that really has none."], "caution": "The crystal's structure or ground state is in some doubt; see the notes after the results.", "structure": {"cell": {"a": 6.526, "c": 10.14}, "sites": [["Cs", "2a", 0, 0, 0], ["Cs", "4d", 0, 0.5, 0.25], ["Pd", "2b", 0, 0, 0.5], ["F", "4e", 0, 0, 0.2821], ["F", "8h", 0.2265, 0.3744, 0]], "relaxed_in": "r²SCAN", "starting_structure": "a calculated one from the Alexandria database"}, "values": {"filled_shells": {"Cs 5p": {"electrons_per_atom": 5.9, "centre_eV": -7.17, "lower_mark_eV": -7.6, "upper_mark_eV": -5.9}, "Pd 4d": {"electrons_per_atom": 7.9, "centre_eV": -2.99, "lower_mark_eV": -5.9, "upper_mark_eV": -0.8}, "F 2p": {"electrons_per_atom": 5.7, "centre_eV": -3.5, "lower_mark_eV": -5.6, "upper_mark_eV": -2.0}}, "shares_within_0.3_eV_of_the_valence_band_top_percent": {"Pd 4d": 48, "F 2p": 47, "the rest": 5}, "shares_within_0.3_eV_of_the_conduction_band_bottom_percent": {"Pd 4d": 54, "F 2p": 40, "the rest": 6}, "shares_of_the_highest_filled_state_percent": {"Pd 4d": 48, "F 2p": 47, "the rest": 5}, "shares_of_the_lowest_empty_state_percent": {"Pd 4d": 56, "F 2p": 38, "the rest": 6}}, "ground_state": {"method": "r²SCAN", "program": "our DFT code", "energy_above_hull_meV_per_atom": 21, "magnetic_order": "antiferromagnetic"}, "notes_on_the_results": {"notes": ["The highest energy at which Cs 5p holds most of the states is −6.74 eV, and the next band begins 0.25 eV above that.", "The remaining notes are on the crystal's structure and ground state.", "Learned potentials relaxed some other structures of this formula and put them higher, and DFT didn't calculate them, so one may still be lower.", "Without a U, the gap in r²SCAN of a compound with moments on an open d shell can be several times too narrow."]}, "run_times": {"this_property": ["Our DFT code, r²SCAN single point with density of states (40 atoms, 48 k-points, 243-point k-mesh for the density of states, spin-polarised): 4.5 min on 16 vCPUs (Intel Xeon)."]}}